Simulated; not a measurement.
{"formula": "As2Se2S", "space_group": "C2/m", "property": "Seebeck coefficient against doping and temperature", "of": {"carriers": "electrons"}, "method": {"name": "Boltzmann equation at a constant relaxation time, on r²SCAN's bands with spin–orbit coupling and without rVV10", "program": "The DFT code and BoltzTraP2 26.3.1", "known_error": "In our tests on 18 doped crystals with gaps under 1 eV in r²SCAN, it missed 76 measured coefficients by 24 μV/K in the median, and nine in ten by under 100. Our checks add no k-points between the lines that a note describes, so a value can occasionally be off by several times what they show, above all where many bands cross near an edge, as in a supercell."}, "notes": ["Each mass is that of one parabolic band with as many electrons and the same conductivity or Seebeck coefficient. Those are of the electrons alone, and count the undoped crystal's own among them.", "While one sign of carrier conducts, the coefficient depends on how the relaxation time changes with energy, and not on its length. The second set of values has scattering in proportion to the density of states, which in doped crystals missed measurements by more, nearly always falling short, and sometimes had the wrong sign.", "Doping only moves the Fermi level in the static crystal's bands, which is crude at 10²¹ per cm³. Phonon drag and polarons are left out, and whether the crystal can be so doped or so heated isn't calculated."], "caution": "Some of these results are doubtful; see the notes after them.", "structure": {"cell": {"a": 20.328, "b": 3.684, "c": 6.697, "beta": 108.7}, "sites": [["As", "4i", 0.1452, 0, 0.3189], ["As", "4i", 0.3272, 0, 0.1258], ["Se", "4i", 0.0879, 0, 0.9375], ["Se", "4i", 0.4243, 0, 0.597], ["S", "4i", 0.2545, 0, 0.7811]], "relaxed_in": "r²SCAN+rVV10", "starting_structure": "a calculated one from the Alexandria database"}, "values": {"net_doping_per_cm3": [1e+18, 1e+19, 1e+20, 1e+21], "seebeck_coefficient_microvolt_per_K": {"300 K": [-362, -190, -81, -24], "600 K": [-495, -304, -144, -55], "900 K": [-485, -374, -197, -85]}, "seebeck_coefficient_with_scattering_by_density_of_states_microvolt_per_K": {"300 K": [-279, -104, -26, 16], "600 K": [-389, -200, -62, 25], "900 K": [-438, -269, -102, 15]}, "seebeck_coefficient_by_axis_microvolt_per_K": {"best conducting": {"300 K": [-369, -197, -87, -13], "600 K": [-505, -314, -151, -36], "900 K": [-513, -379, -198, -64]}, "second": {"300 K": [-355, -183, -68, -49], "600 K": [-477, -286, -123, -87], "900 K": [-437, -356, -182, -115]}, "third": {"300 K": [-321, -142, -56, -67], "600 K": [-452, -266, -158, -138], "900 K": [-325, -408, -275, -176]}}, "conductivity_over_relaxation_time_1e18_per_ohm_m_s": {"300 K": [0.12, 1.2, 9.9, 46], "600 K": [0.1, 1.0, 8.9, 45], "900 K": [0.11, 0.84, 7.5, 43]}, "conductivity_over_relaxation_time_by_axis_1e18_per_ohm_m_s": {"best conducting": {"300 K": [0.23, 2.3, 21, 100], "600 K": [0.21, 2.1, 19, 97], "900 K": [0.23, 1.8, 16, 88]}, "second": {"300 K": [0.11, 1.0, 7.9, 26], "600 K": [0.085, 0.83, 6.5, 28], "900 K": [0.084, 0.63, 5.3, 28]}, "third": {"300 K": [0.022, 0.18, 0.75, 11], "600 K": [0.013, 0.12, 0.76, 11], "900 K": [0.015, 0.097, 0.85, 11]}}, "undoped_seebeck_coefficient_microvolt_per_K": {"600 K": -434, "900 K": -311}, "undoped_seebeck_coefficient_with_scattering_by_density_of_states_microvolt_per_K": {"600 K": -698, "900 K": -472}, "undoped_seebeck_coefficient_by_axis_microvolt_per_K": {"best conducting": {"600 K": -587, "900 K": -408}, "second": {"600 K": -258, "900 K": -190}, "third": {"600 K": 156, "900 K": 133}}, "undoped_conductivity_over_relaxation_time_1e18_per_ohm_m_s": {"600 K": 0.0018, "900 K": 0.056}, "undoped_conductivity_over_relaxation_time_by_axis_1e18_per_ohm_m_s": {"best conducting": {"600 K": 0.0034, "900 K": 0.11}, "second": {"600 K": 0.0017, "900 K": 0.047}, "third": {"600 K": 0.00037, "900 K": 0.011}}, "undoped_carriers_of_each_sign_per_cm3": {"600 K": 1.3e+16, "900 K": 5.1e+17}, "fermi_level_above_the_conduction_band_bottom_eV": {"300 K": [-0.04, 0.04, 0.16, 0.45], "600 K": [-0.15, -0.02, 0.14, 0.42], "900 K": [-0.28, -0.11, 0.09, 0.39]}, "conductivity_mass_in_electron_masses": {"300 K": [0.23, 0.24, 0.29, 0.61], "600 K": [0.27, 0.28, 0.32, 0.62], "900 K": [0.33, 0.34, 0.37, 0.66]}, "seebeck_mass_in_electron_masses": {"300 K": [0.36, 0.41, 0.61, 0.81], "600 K": [0.51, 0.53, 0.62, 0.93], "900 K": [0.61, 0.62, 0.67, 0.99]}, "highest_power_factor_over_relaxation_time_1e10_W_per_m_K2_s": {"300 K": 6.5, "600 K": 19, "900 K": 32}, "doping_at_that_power_factor_per_cm3": {"300 K": 8e+19, "600 K": 1e+20, "900 K": 2e+20}, "seebeck_coefficient_at_that_power_factor_microvolt_per_K": {"300 K": -88, "600 K": -133, "900 K": -143}, "with_a_coefficient_of_at_least_100_microvolt_per_K": {"highest_power_factor_over_relaxation_time_1e10_W_per_m_K2_s": {"300 K": 6.5}, "doping_at_that_power_factor_per_cm3": {"300 K": 6e+19}, "seebeck_coefficient_at_that_power_factor_microvolt_per_K": {"300 K": -101}}, "gap_of_these_bands_eV": 0.85}, "ground_state": {"method": "r²SCAN+rVV10", "program": "dft", "energy_above_hull_meV_per_atom": 39, "magnetic_order": "none"}, "notes_on_the_results": {"notes": ["The undoped crystal's own electrons and holes change the coefficient by 10 μV/K or more up to 10¹⁸ per cm³ at 900 K, and the second set's often at heavier doping and lower temperature too. Those values hang on the gap, and on giving electrons and holes the same relaxation time. r²SCAN usually makes a gap too narrow. HSE06 gives these bands a gap of 1.18 eV.", "The bands have a gap of 0.85 eV, against a gap of 0.88 eV without spin–orbit coupling.", "Within 0.3 eV of their bottom, the conduction bands have minima at Γ (one valley).", "The sums count the calculated bands' states within 1.2 eV of the band edges, with BoltzTraP2's limit on the Fermi function's argument (fd._FD_XMAX) set to 60. For the second set, our script finds the mean squared velocity at each energy in bins of 0.005 meV, on up to eight randomly shifted k-meshes.", "BoltzTraP2 interpolated the bands from 2,037 k-points that symmetry leaves distinct, and misses further points near the edges by about 1 meV. The crystal's lattice planes lie up to 9.6 Å apart, so each k-point near a band edge was put on a line of 16 across the zone, at right angles to those planes. As a check, the sums were repeated with lines of half as many, and with a Fourier series that is smoother from one line to the next, each time with other random shifts. That changes the given tables of Seebeck coefficients and conductivities by 1% or less, with a coefficient's size taken as at least 86 μV/K and at most 500.", "The undoped values hang on the gap, and the coefficient above all on the assumption that electrons and holes have the same relaxation time. At 600 K they hold only for a perfect crystal, since a real one's defects can outnumber so few carriers. At 300 K so few carriers cross the gap that they aren't given.", "The values without an axis are for grains of all orientations side by side. In so low a symmetry the axes are the conductivity's principal ones, which are found anew at each doping and temperature. It can conduct under 5% as well along the third as it does at best, so the coefficient there is of little use, and a few carriers of the other sign can set it.", "The highest power factor is sought among the dopings of 10¹⁷ to 10²¹ per cm³ that give the coefficient the carriers' own sign, and leave the Fermi level within 0.5 eV of the gap. At 300 K its coefficient is under 100 μV/K in size, so the carriers' own conduction of heat would leave a poor thermoelectric.", "The remaining notes are on the crystal's structure and ground state.", "The crystal's relaxation moved far from the starting structure.", "Another structure of this formula, one from our own calculations in space group P1, whose strongest bonds, judged by their lengths, form layers, lies 38 meV per atom below the crystal.", "At its size, the gap in r²SCAN+rVV10 is typically 20 to 40% too narrow, by our tests, and can be under half the real one."]}, "run_times": {"this_property": ["r²SCAN single point, 2 runs (10 atoms): 7 s (36 k-points) and 19 s (160 k-points) on 4 vCPUs (AMD EPYC).", "r²SCAN single point with band energies (10 atoms, 135 k-points, bands at 138 k-points): 9 s on 16 vCPUs (AMD EPYC).", "r²SCAN single point with band energies, 2 runs (10 atoms, 135 k-points): 11 s (bands at 16 k-points) and 13 s (bands at 15 k-points) on 4 vCPUs (AMD EPYC).", "r²SCAN+SOC single point with band energies, 4 runs (10 atoms, 96 k-points): from 18 s (bands at 50 k-points) to 68 s (bands at 261 k-points) on 16 vCPUs (AMD EPYC), summing to 2.5 min.", "r²SCAN+SOC single point with band energies, 7 runs (10 atoms, 96 k-points): from 51 s (bands at 223 k-points) to 2.6 min (bands at 222 k-points) on 16 vCPUs (Intel Xeon), summing to 11 min.", "BoltzTraP2, band interpolation and Boltzmann transport (10 atoms, 9 bands, 2,037 irreducible k-points): 99 s on 16 vCPUs (AMD EPYC).", "BoltzTraP2, band interpolation and Boltzmann transport, 2 runs (10 atoms, 9 bands): 43 s (1,112 irreducible k-points) and 45 s (2,037 irreducible k-points) on 4 vCPUs (AMD EPYC).", "BoltzTraP2, band interpolation and search for valleys (10 atoms, 9 bands, 486 irreducible k-points): 18 s on 4 vCPUs (AMD EPYC).", "Together these used 4.2 vCPU-hours."]}}